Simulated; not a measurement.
{"formula": "Rb4La3NpSe8", "space_group": "R-3m", "property": "electric field gradients and quadrupole couplings", "method": {"name": "r²SCAN+rVV10", "program": "dft", "known_error": "In our tests on 74 crystals, none a known magnet or with a U, 83 quadrupole couplings lay typically 10% from the measured ones, but small ones can be far off, and in four salts with nearly degenerate d orbitals Fe's Mössbauer splittings were mostly 1.6 to 3 times too large."}, "notes": ["The gradients are for atoms at rest. Vzz is the tensor's principal value of largest size. A coupling is the size of eQVzz/h, for the isotope's tabulated quadrupole moment Q (Stone, IAEA, INDC(NDS)-0833, 2021). A site's number counts its element's sites in the structure's order.", "Spin–orbit coupling is left out, which can move the gradients at and beside Np. In our tests it moved some heavy elements' by next to nothing, and Bi's in Bi₂Se₃ by over half.", "The gradients are those of the magnetic state, whose order, uneven filling of the orbitals or slight distortion can give a site a gradient or an asymmetry that the structure's symmetry forbids. Where it makes a site's atoms differ, the largest is given. An NQR line leaves out the hyperfine field of that order, which would split it.", "The remaining notes are on the crystal's structure and ground state.", "A partly filled 5f shell has several states in r²SCAN, and a calculation can end in one that is up to 0.1 eV per atom above the lowest, with another gap and another ranking of the magnetic orders.", "The ground state's moments on neptunium are the spins alone, without the orbital moments that spin–orbit coupling brings. The real moments on neptunium, and their order, may be quite different, or they may vanish.", "r²SCAN puts the filled 5f levels of neptunium too high and the empty ones too low, so the real gap may be much wider than r²SCAN's.", "With spin–orbit coupling a gap in r²SCAN+rVV10 is usually too narrow, so it needn't be nearer the real one than the gap without.", "r²SCAN+rVV10 can choose the wrong magnetic order, or give one to a crystal that really has none."], "caution": "The crystal's structure or ground state is in some doubt; see the notes after the results.", "values": {"sites": {"Rb1": {"Vzz_1e21_V_per_m2": -3.73, "asymmetry": 0.0, "isotope": "87Rb", "quadrupole_coupling_size_MHz": 12.0, "highest_NQR_line_MHz": 6.02}, "Rb2": {"Vzz_1e21_V_per_m2": -3.98, "asymmetry": 0.09, "isotope": "87Rb", "quadrupole_coupling_size_MHz": 12.9, "highest_NQR_line_MHz": 6.44}, "La": {"Vzz_1e21_V_per_m2": 4.54, "asymmetry": 0.15, "Vzz_axis": "at 56° to its shortest bond (to Se)", "isotope": "139La", "quadrupole_coupling_size_MHz": 22.6, "highest_NQR_line_MHz": 4.84}, "Np": {"Vzz_1e21_V_per_m2": null}, "Se1": {"Vzz_1e21_V_per_m2": 0.93, "asymmetry": 0.0}, "Se2": {"Vzz_1e21_V_per_m2": 1.45, "asymmetry": 0.62}}}, "structure": {"cell": {"a": 8.83, "c": 23.628}, "sites": [["Rb", "3a", 0, 0, 0], ["Rb", "9e", 0.5, 0, 0], ["La", "9d", 0.5, 0, 0.5], ["Np", "3b", 0, 0, 0.5], ["Se", "6c", 0, 0, 0.2353], ["Se", "18h", 0.1643, 0.8357, 0.5677]], "relaxed_in": "r²SCAN+rVV10", "starting_structure": "a calculated one from the Alexandria database"}, "ground_state": {"method": "r²SCAN+rVV10", "program": "dft", "energy_above_hull_meV_per_atom": 1, "magnetic_order": "ferromagnetic", "kind_of_order_is_decided_in_this_method": false}, "notes_on_the_results": {"notes": ["In 10²¹ V/m², Vzz comes out as +12.3 (asymmetry 0.00) at Np. That isn't given as a value, since the f shell may be partly filled, and this calculation can't be relied on for which of its orbitals are filled.", "Among the atoms of La, Vzz lies along 3 different directions.", "The remaining notes are on the crystal's structure and ground state.", "The magnetic order is undecided, since the lowest states are too close to rank with confidence.", "The gap depends on the order: in r²SCAN+rVV10 and on the same k-points, another state, with opposed spins and no net moment, has a gap that is 0.09 eV wider."]}, "run_times": {"this_property": ["r²SCAN+rVV10 single point with electric field gradients (16 atoms, 256 k-points, spin-polarised): 82 s on 16 vCPUs (Intel Xeon)."]}}